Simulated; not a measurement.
{"formula": "Bi3NbO7", "space_group": "C222_1", "property": "piezoelectric response", "method": {"name": "r²SCAN, from the Berry phases and stresses of strained cells, the Born charges and the vibrations at Γ, at 0 K", "program": "dft", "known_error": "In our tests of r²SCAN on three crystals like wurtzite, d₃₃ was 2 to 20% from the measured one, and a soft crystal's coefficients, or those whose electrons' and atoms' parts largely cancel, can be much further off."}, "notes": ["The values leave out spin–orbit coupling.", "The remaining notes are on the crystal's structure and ground state.", "With spin–orbit coupling a gap in r²SCAN is usually too narrow, so it needn't be nearer the real one than the gap without."], "caution": "Some of these results are doubtful; see the notes after them.", "structure": {"cell": {"a": 7.881, "b": 10.914, "c": 7.612}, "sites": [["Bi", "4a", 0.049, 0, 0], ["Bi", "8c", 0.2381, 0.2564, 0.7586], ["Nb", "4a", 0.5067, 0, 0], ["O", "4b", 0, 0.1354, 0.25], ["O", "4b", 0, 0.5543, 0.25], ["O", "4b", 0, 0.8622, 0.25], ["O", "8c", 0.1601, 0.3701, 0.0537], ["O", "8c", 0.2039, 0.3849, 0.4616]], "relaxed_in": "r²SCAN", "starting_structure": "a calculated one from the Alexandria database"}, "values": {"largest_longitudinal_e_C_per_m2": null, "largest_longitudinal_d_pC_per_N": null, "largest_shear_d_pC_per_N": null, "size_of_hydrostatic_d_pC_per_N": null, "largest_longitudinal_g_mV_m_per_N": null, "largest_thickness_coupling_k2_percent": null, "largest_shear_thickness_coupling_k2_percent": null, "largest_clamped_film_e31f_C_per_m2": null, "largest_harvesting_figure_GPa": null, "e_C_per_m2": null, "d_pC_per_N": null}, "ground_state": {"method": "r²SCAN", "program": "dft", "energy_above_hull_meV_per_atom": 17, "magnetic_order": "none"}, "notes_on_the_results": {"notes": ["No reliable coefficients were found. A vibration at Γ is imaginary, at 148i cm⁻¹, so in r²SCAN the crystal would distort, unless zero-point motion or heat holds it. The response to a strain is given only at a minimum. That vibration's kinetic energy is 81% O and 18% Bi. Moving the atoms along the vibration at 148i cm⁻¹ would lower the space group to P2_1.", "The remaining notes are on the crystal's structure and ground state.", "The crystal lies 17 meV per atom above another structure of this formula, one built by analogy with a form of Sm₃NbO₇, in space group P-1.", "Without spin–orbit coupling, a wide gap in r²SCAN of an oxide of Bi is typically within about 10% of the measured edge of absorption."]}, "run_times": {"this_property": ["r²SCAN DFPT Γ-point phonons, permittivity and Born charges with their ground state (22 atoms, 48 k-points, further k-points of its own for the field's response): 1.8 min on 16 vCPUs (AMD EPYC)."]}}